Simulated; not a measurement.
{"formula": "La2NiIr3As4", "space_group": "P-4m2", "property": "a calculation that gave no result", "of": {"calculation": "a calculation of field gradients", "settings": {"element": "Ir", "spin_orbit": false}}, "method": {"name": "a calculation of field gradients, for the crystal as relaxed in r²SCAN", "program": "dft"}, "notes": ["The remaining notes are on the crystal's structure and ground state.", "r²SCAN can give a metal moments that are too large, or that the real one lacks, and can choose the wrong order."], "caution": "The crystal's structure or ground state is in some doubt; see the notes after the results.", "structure": {"cell": {"a": 4.348, "c": 9.827}, "sites": [["La", "2g", 0, 0.5, 0.2508], ["Ni", "1a", 0, 0, 0], ["Ir", "1b", 0.5, 0.5, 0], ["Ir", "2g", 0, 0.5, 0.6157], ["As", "1c", 0.5, 0.5, 0.5], ["As", "1d", 0, 0, 0.5], ["As", "2g", 0, 0.5, 0.8683]], "relaxed_in": "r²SCAN", "starting_structure": "a calculated one from the Alexandria database"}, "ground_state": {"method": "r²SCAN", "program": "dft", "energy_above_hull_meV_per_atom": 26, "magnetic_order": "antiferromagnetic", "kind_of_order_is_decided_in_this_method": false}, "notes_on_the_results": {"notes": ["The electrons settled in another state when they were calculated again.", "The remaining notes are on the crystal's structure and ground state.", "The magnetic order is undecided, since the lowest states are too close to rank with confidence."]}, "run_times": {"this_calculation": ["r²SCAN single point with electric field gradients, 3 runs (20 atoms, spin-polarised, 800 eV cutoff): from 6.1 min (256 k-points) to 14 min (512 k-points) on 16 vCPUs (AMD EPYC), summing to 26 min."]}}